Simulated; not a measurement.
{"formula": "CuAlSe2", "space_group": "I-42d", "property": "relaxed structure and ground state", "method": {"name": "revPBE", "program": "dft", "in_general": "The crystal is relaxed with density functional theory in a plane-wave PAW code, using revPBE, a GGA functional, with spin. DFT starts from a learned potential's guess (PET-MAD or PET-OMat) where that lies near the starting structure, and from the starting structure too where the guess goes far. A few collinear magnetic orders are tried wherever a moment survives, and the relaxation keeps the starting symmetry unless such an order lowers it. All this is at 0 K, for perfectly ordered crystals, without zero-point energy, spin–orbit coupling, a Hubbard U or long-range dispersion forces."}, "structure": {"cell": {"a": 5.698, "c": 11.223}, "sites": [["Cu", "4a", 0, 0, 0], ["Al", "4b", 0, 0, 0.5], ["Se", "8d", 0.2535, 0.25, 0.125]], "relaxed_in": "revPBE", "starting_structure": "a measured one from the Crystallography Open Database", "before_relaxation": {"space_group": "I-42d", "cell": {"a": 5.617, "c": 10.922}, "sites": [["Cu", "4a", 0, 0, 0], ["Al", "4b", 0, 0, 0.5], ["Se", "8d", 0.26, 0.25, 0.125]]}}, "values": {"volume_Å3_per_atom": 22.77, "density_g_per_cm3": 4.53, "formation_energy_eV_per_atom": -0.592, "band_gap_eV": 0.82, "least_direct_gap_eV": 0.82, "magnetic_order": "none"}, "measured": ["Measured at an unlisted temperature: a = 5.617 Å and c = 10.922 Å (Hahn et al., Zeitschrift für anorganische und allgemeine Chemie 271, 153, 1953; COD 1542202). The relaxed volume is 5.7% larger. In the measured cell, the relaxed fractional coordinates put every atom within 0.04 Å of its measured place."], "notes_on_the_results": {"notes": ["Relaxed CuAlSe₂: space group I-42d, 8 atoms in the primitive cell, 22.77 Å³ per atom, 4.53 g/cm³", "Neighbours: Cu has 4 Se at 2.47 Å [CuSe₄ tetrahedron]. Al has 4 Se at 2.44 Å [AlSe₄ tetrahedron]. Se has 2 Al at 2.44 Å and 2 Cu at 2.47 Å. The shortest Cu–Cu distance is 4.00 Å, Cu–Al 4.00 Å and Al–Al 4.00 Å.", "Formation energy: −0.592 eV per atom, from fcc Cu (space group Fm-3m), fcc Al (space group Fm-3m) and trigonal Se (space group P3_121).", "Magnetism: no moments survive from a start with parallel spins.", "Band gap (revPBE): 0.82 eV, direct, at Γ."]}, "run_times": {"this_calculation": ["revPBE single point, 3 runs (8 atoms): from 7 s (256 k-points) to 22 s (75 k-points, spin-polarised) on 4 vCPUs, summing to 36 s.", "revPBE relaxation, 2 runs (8 atoms): 6 s (5×5×5 k-mesh, 2 steps) and 8 s (75 k-points, 6 steps) on 4 vCPUs (AMD EPYC).", "revPBE single point with band energies, 2 runs (8 atoms, 147 k-points): 5 s (bands at 3 k-points) and 15 s (bands at 70 k-points) on 4 vCPUs.", "Together these used 4.7 vCPU-minutes."]}}